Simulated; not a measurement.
{"material": "amorphous SiO₂/largely crystalline HfO₂ with an oxide layer of 75% W and 25% Lu", "family": "dipole layers between amorphous silica and largely crystalline hafnia", "design": {"dopant": "Lu", "codopant": "W", "share": 75}, "added_cations_1e14_per_cm2": {"Lu": 1.81, "W": 5.44}, "method": "Learned potentials made this structure. NEP89 quenched the two films, and PET-MAD relaxed them, and then, with every mass set to 25 u, melted the middle of the stack at 5000 K, held it at 3200 K for 4.5 ps, cooled it to 1400 K in 9 ps and then to 100 K, and relaxed it. r²SCAN at 500 eV (PAW, Γ point, dipole correction) then relaxed it for up to 12 steps, towards 0.12 eV/Å. Atoms tagged 0 stayed where the potentials put them, and those tagged 2 moved as one body. The undoped stacks' and crystalline oxides' values were calculated beforehand in the DFT code, with the same PAW files. A threshold shift is the vacuum step of a blank, which is the same stack with a layer of HfO₂, less this stack's.", "check_against_measurements": "This method missed its check: for six elements, differences between mean shifts were 0.32 V off, where 0.25 was allowed and predicting no change gives 0.44. That supports a large change's direction, and not its size. The other quantities are unchecked. No measured shift was compared for Lu. No measured shift was compared for W.", "limits": "There is no silicon channel, gate metal or fixed charge, and the layer was put at the interface by hand. The potentials have no explicit long-range electrostatics. PET-MAD's energies favour large dipoles more than r²SCAN's do, so it probably exaggerates differences between layers. The slab's free faces can set its gap. The melt's height is fixed by an assumed volume for each oxide, which the added thickness mostly repeats.", "note": "This is one small glass. Its step scatters from glass to glass by 0.6 to 1.2 V, depending on the layer, so only the mean of many is a prediction. A state's shares are as the DFT code divides it among the atoms, and another division would give other shares.", "zero_of_the_shifts": "The blank only adds HfO₂ to HfO₂, which should shift nothing, yet its vacuum step lies 0.26 ± 0.05 V from that of the stack with no layer, for an unknown cause. So the zero of these shifts is unsure by about that much, and those from the blank were mostly more negative than the measured ones. This layer's mean shift is negative from the blank and positive from the stack with no layer, so the calculation doesn't show which way it moves a threshold.", "threshold_shift_of_all_cells_V": {"mean": -0.038, "standard_error": 0.074, "cells": 126, "mean_from_the_stack_with_no_layer": 0.243}, "r2SCAN": {"vacuum_step_hafnia_less_silica_eV": -1.857, "slab_gap_eV": 2.828, "highest_filled_state_shares": {"Si": 0.03, "O": 0.89, "Hf": 0.0, "W": 0.0, "Lu": 0.08}, "lowest_empty_state_shares": {"Si": 0.01, "O": 0.36, "Hf": 0.02, "W": 0.6, "Lu": 0.0}, "threshold_shift_V": 0.438, "largest_force_left_eV_per_angstrom": 0.261, "dopants": {"Lu": {"effective_coordination_number": 4.86, "oxygen_bond_angstrom": 2.153, "share_of_its_oxygens_on_Si": 0.3, "share_of_its_oxygens_on_Hf": 0.4}, "W": {"effective_coordination_number": 4.46, "oxygen_bond_angstrom": 1.828, "share_of_its_oxygens_on_Si": 0.12, "share_of_its_oxygens_on_Hf": 0.62}}, "Si_O_Si_bridges": 45, "oxygens_on_one_Si": 6, "O_O_bonds": 0}, "structure_from_the_learned_potentials": {"cell_angstrom": [10.5, 10.5, 30.0], "elements": "Si O O Si Si Si Si O O Si Si O Si O O O O O O Si O O Si O O O O Si O Si O Si O O O O O O Si O O O Si O Si O Si Si O Si O Si Si O O Si O O O O O O O Si O Si O O O O O O O O O Hf Hf Hf O O O Hf O Hf O Hf O Hf Hf Hf O O O Hf O O Hf Hf O O Hf Hf O O O Hf O O Hf O O Hf O O O O O Hf Hf O O Hf O O Hf O O Hf Hf O O O O O O O O O O O Hf O O O O O W O O O O W O W O W O O O O W Lu W O O Lu O O O O O O O", "tags": "00011000001101010111011001100101111101110100111110001101111001001010101012121222221222212211211211212121112211121121212211221222211121121121112211111111111111111111111111111", "positions_angstrom": [[0.76, 0.581, 5.724], [4.452, 4.374, 7.89], [8.65, 3.185, 6.613], [2.218, 3.543, 11.566], [9.756, 4.245, 10.412], [4.683, 7.5, 6.423], [5.706, 1.906, 5.816], [0.191, 9.733, 6.431], [2.17, 0.05, 5.072], [8.631, 1.666, 6.024], [6.13, 7.291, 10.419], [4.498, 7.376, 10.168], [9.533, 9.768, 7.573], [8.238, 1.861, 13.225], [4.379, 6.017, 5.811], [2.294, 4.377, 12.959], [1.183, 1.844, 6.649], [1.785, 10.384, 10.78], [8.591, 3.176, 10.865], [8.417, 8.266, 14.063], [5.341, 3.475, 5.552], [5.702, 10.174, 9.147], [9.41, 0.686, 13.256], [3.704, 10.429, 7.326], [3.813, 7.754, 7.779], [4.456, 10.493, 11.487], [0.714, 3.701, 10.927], [9.352, 4.511, 7.217], [2.787, 3.875, 5.913], [2.216, 5.985, 13.261], [4.206, 8.718, 5.433], [8.239, 1.772, 11.563], [10.36, 9.906, 8.964], [4.382, 2.895, 16.63], [6.905, 1.01, 11.042], [9.217, 7.249, 13.112], [7.197, 1.58, 5.274], [6.514, 8.776, 11.093], [3.194, 4.387, 8.97], [6.378, 6.201, 11.541], [8.646, 0.603, 7.266], [3.395, 4.043, 10.534], [1.56, 3.396, 6.861], [2.054, 3.38, 8.406], [3.216, 7.33, 9.183], [3.615, 6.698, 13.16], [10.157, 6.99, 11.814], [3.133, 0.779, 10.897], [1.956, 8.259, 9.487], [7.62, 7.162, 7.572], [9.89, 1.242, 5.031], [4.726, 0.668, 8.357], [5.913, 10.24, 10.765], [2.645, 2.003, 11.846], [8.622, 8.436, 7.569], [0.838, 9.258, 10.084], [7.023, 6.984, 9.083], [3.73, 1.34, 9.468], [3.432, 8.314, 15.604], [9.582, 4.357, 8.813], [0.354, 4.46, 6.582], [10.322, 8.38, 11.005], [4.675, 0.869, 5.097], [4.265, 4.461, 6.266], [9.531, 0.716, 11.609], [3.661, 10.243, 5.701], [2.567, 5.869, 8.998], [8.454, 5.859, 6.988], [9.508, 5.74, 11.0], [5.608, 1.663, 7.434], [8.982, 8.054, 15.67], [6.298, 7.531, 6.685], [4.871, 6.505, 19.294], [6.554, 1.523, 24.967], [4.832, 8.479, 21.344], [5.116, 1.522, 23.441], [8.854, 3.289, 20.824], [10.372, 5.017, 23.437], [6.228, 10.27, 23.154], [8.999, 5.016, 24.905], [3.702, 6.777, 22.962], [10.366, 1.521, 23.438], [0.989, 8.96, 14.055], [5.114, 8.523, 23.447], [3.7, 10.275, 22.959], [7.701, 10.27, 24.539], [8.96, 3.261, 22.954], [3.502, 6.733, 20.875], [7.704, 6.769, 24.539], [7.705, 3.266, 24.537], [2.352, 4.982, 21.127], [2.214, 8.369, 21.037], [3.743, 8.527, 24.919], [8.346, 2.123, 17.65], [7.648, 4.957, 21.139], [8.954, 6.771, 22.954], [3.299, 10.086, 20.671], [8.579, 10.338, 20.819], [1.302, 8.522, 24.966], [10.431, 3.315, 19.437], [2.451, 6.771, 24.544], [0.803, 1.476, 19.482], [6.237, 3.27, 23.146], [7.582, 8.501, 21.122], [9.322, 0.891, 18.998], [3.603, 3.297, 20.882], [0.988, 3.269, 23.146], [6.56, 5.018, 24.967], [0.836, 8.265, 19.413], [4.906, 5.042, 21.308], [6.776, 10.206, 19.612], [2.453, 3.269, 24.54], [9.268, 8.856, 18.462], [10.154, 6.574, 19.378], [0.98, 6.771, 23.153], [2.227, 6.683, 19.175], [0.978, 10.272, 23.153], [8.753, 6.78, 20.865], [2.449, 10.272, 24.543], [8.995, 8.521, 24.909], [10.152, 5.003, 21.318], [6.065, 8.279, 19.682], [3.744, 1.522, 24.915], [3.71, 3.268, 22.958], [6.323, 4.993, 19.61], [6.229, 6.772, 23.156], [1.308, 5.019, 24.966], [10.365, 8.522, 23.439], [5.12, 5.019, 23.442], [1.278, 8.011, 17.231], [5.25, 3.218, 19.6], [6.873, 7.961, 14.187], [8.951, 10.272, 22.952], [7.915, 3.623, 18.953], [4.833, 1.464, 21.363], [6.555, 8.52, 24.969], [3.492, 5.32, 16.713], [6.528, 8.412, 17.508], [1.302, 1.525, 24.968], [2.771, 3.808, 18.959], [0.946, 5.036, 19.637], [1.593, 6.392, 14.778], [3.748, 5.02, 24.911], [8.994, 1.516, 24.912], [8.099, 0.115, 16.644], [10.068, 8.658, 21.072], [5.786, 3.918, 16.169], [9.89, 2.107, 16.352], [7.387, 6.735, 19.36], [1.619, 2.01, 17.617], [7.322, 3.036, 16.011], [8.183, 8.93, 17.075], [5.58, 4.75, 14.625], [1.679, 8.144, 15.412], [1.583, 10.135, 19.347], [0.969, 1.533, 15.744], [0.249, 1.19, 14.041], [4.26, 0.706, 19.124], [0.985, 4.743, 17.395], [6.438, 1.646, 17.955], [5.817, 1.372, 19.622], [5.621, 6.498, 13.395], [2.492, 3.871, 17.111], [10.062, 1.439, 21.304], [6.138, 5.084, 17.454], [3.639, 7.372, 17.629], [8.806, 9.81, 13.8], [2.337, 1.659, 20.79], [1.502, 10.4, 16.063], [7.441, 1.687, 20.859], [2.081, 2.975, 15.404], [4.078, 8.856, 19.059], [1.143, 6.542, 12.206]]}, "structure_after_r2SCAN": {"cell_angstrom": [10.5, 10.5, 30.0], "elements": "Si O O Si Si Si Si O O Si Si O Si O O O O O O Si O O Si O O O O Si O Si O Si O O O O O O Si O O O Si O Si O Si Si O Si O Si Si O O Si O O O O O O O Si O Si O O O O O O O O O Hf Hf Hf O O O Hf O Hf O Hf O Hf Hf Hf O O O Hf O O Hf Hf O O Hf Hf O O O Hf O O Hf O O Hf O O O O O Hf Hf O O Hf O O Hf O O Hf Hf O O O O O O O O O O O Hf O O O O O W O O O O W O W O W O O O O W Lu W O O Lu O O O O O O O", "tags": "00011000001101010111011001100101111101110100111110001101111001001010101012121222221222212211211211212121112211121121212211221222211121121121112211111111111111111111111111111", "positions_angstrom": [[0.76, 0.581, 5.724], [4.452, 4.374, 7.89], [8.65, 3.185, 6.613], [2.289, 3.465, 11.562], [9.855, 4.16, 10.395], [4.683, 7.5, 6.423], [5.706, 1.906, 5.816], [0.191, 9.733, 6.431], [2.17, 0.05, 5.072], [8.631, 1.666, 6.024], [6.169, 7.259, 10.429], [4.542, 7.331, 10.176], [9.533, 9.768, 7.573], [8.387, 1.667, 13.271], [4.379, 6.017, 5.811], [2.318, 4.267, 12.976], [1.183, 1.844, 6.649], [1.83, 10.357, 10.775], [8.728, 3.074, 10.927], [8.679, 8.031, 14.108], [5.341, 3.475, 5.552], [5.734, 10.19, 9.141], [9.551, 0.487, 13.263], [3.704, 10.429, 7.326], [3.813, 7.754, 7.779], [4.524, 10.465, 11.483], [0.806, 3.584, 10.88], [9.352, 4.511, 7.217], [2.787, 3.875, 5.913], [2.369, 5.869, 13.297], [4.206, 8.718, 5.433], [8.377, 1.652, 11.601], [10.366, 9.871, 8.972], [4.56, 2.454, 16.635], [7.021, 0.935, 11.075], [9.491, 7.064, 13.135], [7.197, 1.58, 5.274], [6.565, 8.743, 11.076], [3.208, 4.366, 8.978], [6.475, 6.164, 11.54], [8.646, 0.603, 7.266], [3.455, 3.985, 10.531], [1.56, 3.396, 6.861], [2.054, 3.38, 8.406], [3.256, 7.308, 9.192], [3.843, 6.437, 13.303], [10.396, 6.896, 11.798], [3.186, 0.732, 10.905], [2.008, 8.257, 9.472], [7.62, 7.162, 7.572], [9.89, 1.242, 5.031], [4.726, 0.668, 8.357], [5.978, 10.212, 10.753], [2.723, 1.94, 11.879], [8.622, 8.436, 7.569], [0.883, 9.237, 10.07], [7.044, 6.953, 9.082], [3.743, 1.325, 9.477], [3.654, 8.017, 15.772], [9.582, 4.357, 8.813], [0.354, 4.46, 6.582], [10.432, 8.311, 11.021], [4.675, 0.869, 5.097], [4.265, 4.461, 6.266], [9.662, 0.581, 11.621], [3.661, 10.243, 5.701], [2.59, 5.85, 9.047], [8.454, 5.859, 6.988], [9.714, 5.654, 11.013], [5.608, 1.663, 7.434], [9.349, 7.759, 15.661], [6.298, 7.531, 6.685], [5.059, 5.951, 19.409], [6.735, 0.929, 25.087], [5.035, 7.885, 21.454], [5.297, 0.928, 23.561], [9.043, 2.702, 20.943], [10.553, 4.424, 23.557], [6.41, 9.677, 23.274], [9.18, 4.422, 25.025], [3.884, 6.184, 23.081], [10.547, 0.928, 23.558], [1.599, 8.793, 13.997], [5.295, 7.929, 23.566], [3.882, 9.681, 23.078], [7.883, 9.676, 24.659], [9.142, 2.668, 23.073], [3.699, 6.157, 20.991], [7.885, 6.176, 24.659], [7.886, 2.673, 24.657], [2.537, 4.389, 21.244], [2.418, 7.799, 21.147], [3.924, 7.933, 25.039], [8.484, 1.604, 17.747], [7.835, 4.37, 21.27], [9.136, 6.178, 23.074], [3.494, 9.52, 20.781], [8.766, 9.76, 20.944], [1.483, 7.928, 25.086], [10.641, 2.755, 19.565], [2.633, 6.178, 24.663], [0.987, 0.909, 19.57], [6.418, 2.676, 23.266], [7.764, 7.929, 21.238], [9.491, 0.385, 19.09], [3.784, 2.723, 20.999], [1.169, 2.676, 23.266], [6.741, 4.424, 25.086], [1.049, 7.702, 19.496], [5.091, 4.477, 21.431], [6.968, 9.641, 19.722], [2.634, 2.676, 24.66], [9.522, 8.335, 18.522], [10.355, 6.019, 19.515], [1.162, 6.178, 23.273], [2.423, 6.11, 19.305], [1.16, 9.679, 23.272], [8.946, 6.21, 20.985], [2.63, 9.679, 24.663], [9.176, 7.928, 25.029], [10.341, 4.424, 21.435], [6.27, 7.706, 19.775], [3.926, 0.928, 25.035], [3.891, 2.674, 23.077], [6.505, 4.428, 19.745], [6.41, 6.179, 23.275], [1.489, 4.425, 25.086], [10.547, 7.929, 23.559], [5.302, 4.425, 23.562], [1.602, 7.565, 17.4], [5.462, 2.642, 19.769], [7.149, 7.688, 14.317], [9.132, 9.679, 23.072], [8.093, 3.054, 19.088], [5.002, 0.828, 21.478], [6.736, 7.927, 25.089], [3.661, 4.85, 16.78], [6.839, 7.848, 17.592], [1.483, 0.931, 25.087], [3.018, 3.267, 19.035], [1.137, 4.475, 19.753], [1.716, 6.242, 14.806], [3.929, 4.427, 25.031], [9.176, 0.923, 25.032], [8.305, -0.352, 16.749], [10.245, 8.096, 21.179], [5.973, 3.495, 16.221], [10.024, 1.841, 16.438], [7.585, 6.155, 19.495], [1.794, 1.473, 17.684], [7.462, 2.537, 16.108], [8.454, 8.45, 17.127], [5.873, 4.447, 14.72], [1.911, 7.985, 15.493], [1.779, 9.584, 19.497], [1.034, 1.126, 15.86], [0.383, 0.916, 14.114], [4.44, 0.165, 19.222], [1.182, 4.212, 17.514], [6.59, 1.097, 18.064], [6.009, 0.794, 19.738], [5.859, 6.232, 13.474], [2.708, 3.376, 17.205], [10.254, 0.846, 21.415], [6.325, 4.549, 17.592], [3.75, 6.881, 17.718], [9.016, 9.582, 13.813], [2.51, 1.128, 20.883], [1.225, 9.874, 16.223], [7.622, 1.109, 21.009], [2.211, 2.511, 15.502], [4.297, 8.319, 19.174], [1.417, 6.532, 12.172]]}, "run_times": ["melt and quench of 2 cells with the learned potential PET-MAD, 64 runs (173 atoms): 2,756 to 6,761 s each on 4 vCPUs (AMD EPYC, Intel Xeon).", "r²SCAN relaxation, 127 runs (173 atoms): 136 to 1,190 s each on 16 vCPUs (AMD EPYC, Intel Xeon).", "HSE06 single point, 4 runs (173 atoms): 491 to 932 s each on 16 vCPUs (AMD EPYC, Intel Xeon)."]}